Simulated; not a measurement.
{"formula": "PdHfF6", "space_group": "Fm-3m", "property": "dielectric response", "method": {"name": "r²SCAN finite displacements for the vibrations and the Born charges, by forces and Berry phases, and HSE06 perturbation theory for the electronic permittivity, at 0 K, in its magnetic order and averaged over that order's domains", "program": "dft", "known_error": "In our tests of this method on magnetic insulators in which HSE06 gave a value, most of them with a U, the electronic permittivity was typically 5% from the measured one (12 crystals, whose mean errors reached 10%), and the static one typically 7% (15, many measured at room temperature, whose mean errors reached 21%), but no tested crystal had a moment on a 4d or 5d metal."}, "notes": ["Perturbation theory here doesn't take r²SCAN with spin, so the electronic permittivity is HSE06's, on the same structure.", "The indices and the reflectance, at normal incidence, hold well below the gap and above the vibrations, and the polarisability is by Clausius and Mossotti's relation.", "Tensors have x along a and y in the plane of a and b, and a Born tensor is that of the atom at its site's listed position, with a row for each direction of the field.", "The listed frequencies are harmonic, at Γ and transverse, with each degenerate set given once, and a negative one is imaginary. Stability away from Γ wasn't calculated.", "The values leave out spin–orbit coupling.", "The remaining notes are on the crystal's structure and ground state.", "With spin–orbit coupling a gap in r²SCAN is usually too narrow, so it needn't be nearer the real one than the gap without.", "r²SCAN can choose the wrong magnetic order, or give one to a crystal that really has none."], "caution": "Some of these results are doubtful; see the notes after them.", "structure": {"cell": {"a": 8.324}, "sites": [["Pd", "4a", 0, 0, 0], ["Hf", "4b", 0.5, 0.5, 0.5], ["F", "24e", 0.26, 0, 0]], "relaxed_in": "r²SCAN", "starting_structure": "a calculated one from the Open Quantum Materials Database"}, "values": {"static_permittivity": null, "electronic_permittivity": 2.16, "ionic_permittivity": null, "refractive_index": 1.47, "principal_refractive_indices": [1.471, 1.471, 1.471], "birefringence": 0.0, "reflectance_below_the_gap": 0.036, "electronic_polarisability_Å3_per_formula_unit": 9.62, "static_permittivity_tensor": null, "electronic_permittivity_tensor": [[2.16, 0, 0], [0, 2.16, 0], [0, 0, 2.16]], "born_charges_e": [{"site": "Pd", "mean": 2.55}, {"site": "Hf", "mean": 5.05}, {"site": "F", "mean": -1.27, "tensor": [[-2.68, 0, 0], [0, -0.56, 0], [0, 0, -0.56]]}], "infrared_active_frequencies_cm-1": [179, 215, 489], "permittivity_that_each_adds": null, "other_optical_frequencies_cm-1": [-34, 135, 223, 524, 665], "highest_polar_longitudinal_frequency_cm-1": 622}, "ground_state": {"method": "r²SCAN", "program": "dft", "energy_above_hull_meV_per_atom": 44, "magnetic_order": "antiferromagnetic"}, "notes_on_the_results": {"notes": ["The static permittivity is too unsure to count as a result. A vibration at Γ is imaginary, at 34i cm⁻¹, so in r²SCAN the crystal would distort, unless zero-point motion or heat holds it. The ions' response holds only at a minimum. Moving the atoms along the vibration at 34i cm⁻¹ would lower the space group to I4/m, R-3 or C2/m, or further, depending on how its components are combined. As calculated, the static permittivity would be 5.03.", "The lowest optical vibration's kinetic energy is 100% F, and the highest one's 100% F.", "The structure's symmetry forbids piezoelectricity.", "For comparison, the crystal was relaxed again and calculated wholly in PBEsol, with a U of 3.5 eV on Pd. Its volume there is 0.6% smaller. Its gap on the k-mesh is then 3.19 eV. That gives a mean electronic permittivity of 2.48 and a static one of 5.49, with the lowest vibration at 26i cm⁻¹. That relaxation, and any run in PBEsol with phonons or Berry phases, count in this record's times, but not in its values.", "The remaining notes are on the crystal's structure and ground state.", "Another structure of this formula, one built by analogy in space group R-3, lies 8 meV per atom below the crystal.", "Without a U, the gap in r²SCAN of a compound with moments on an open d shell can be several times too narrow."]}, "run_times": {"this_property": ["r²SCAN finite-difference Γ-point phonons with their ground state (16 atoms, 64 k-points, spin-polarised): 1.8 min on 16 vCPUs (AMD EPYC).", "r²SCAN single point with Berry-phase polarisation (16 atoms, 5×5×5 k-mesh, spin-polarised): 18 s on 4 vCPUs (AMD EPYC).", "r²SCAN single point with Berry-phase polarisation, 6 runs (16 atoms, 5×5×5 k-mesh, spin-polarised): 18 to 37 s each on 16 vCPUs (AMD EPYC), summing to 2.5 min.", "HSE06 single point (16 atoms, 25 k-points, spin-polarised): 24 s on 16 vCPUs (AMD EPYC).", "HSE06 DFPT permittivity and Born charges with their ground state (16 atoms, 25 k-points, further k-points of its own for the field's response, spin-polarised): 4.0 min on 32 vCPUs (AMD EPYC).", "PBEsol+U single point, 2 runs (16 atoms, spin-polarised): 11 s (32 k-points) and 23 s (196 k-points) on 4 vCPUs (AMD EPYC).", "PBEsol+U relaxation (16 atoms, 32 k-points, spin-polarised, 5 steps): 19 s on 4 vCPUs (AMD EPYC).", "PBEsol+U single point with band energies, 2 runs (16 atoms, 196 k-points, spin-polarised): 18 s (bands at 41 k-points) and 18 s (bands at 68 k-points) on 16 vCPUs (AMD EPYC).", "PBEsol+U DFPT Γ-point phonons, permittivity and Born charges with their ground state (16 atoms, 32 k-points, further k-points of its own for the field's response, spin-polarised): 60 s on 16 vCPUs (AMD EPYC).", "Together these used 3.9 vCPU-hours."]}}